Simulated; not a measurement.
{"formula": "CeNpN2Te", "space_group": "I4mm", "property": "effective masses", "method": {"name": "r²SCAN without spin–orbit coupling or phonons, as the bare bands' conductivity masses, averaged over each edge's carriers at 300 K", "program": "The DFT code and BoltzTraP2 26.3.1"}, "notes": ["A carrier's mass is the harmonic mean over directions.", "The distance to the next band is the least at one k-point, among the states within 0.1 eV of the edge.", "The masses are averaged over magnetic domains.", "The moments are held in their order, which a real crystal may have lost at 300 K. Another order, even of nearly the same energy, can halve or double a heavy mass.", "Values are capped at 50 mₑ. A heavier mass is only rough, and the interpolation's noise can make it far too light.", "In reality an actinide's 5f bands are much changed by spin–orbit coupling and by correlation, which are left out, so the figures for any edge that is made of them are only a rough guide.", "The remaining notes are on the crystal's structure and ground state.", "A partly filled 5f shell has several states in r²SCAN, and a calculation can end in one that is up to 0.1 eV per atom above the lowest, with another gap and another ranking of the magnetic orders.", "The ground state's moments on neptunium are the spins alone, without the orbital moments that spin–orbit coupling brings. The real moments on neptunium, and their order, may be quite different, or they may vanish.", "r²SCAN puts the filled 5f levels of neptunium too high and the empty ones too low, so the real gap may be much wider than r²SCAN's.", "With spin–orbit coupling a gap in r²SCAN is usually too narrow, so it needn't be nearer the real one than the gap without.", "r²SCAN can choose the wrong magnetic order, or give one to a crystal that really has none."], "caution": "Some of these results are doubtful; see the notes after them.", "values": {"electron_mass_mₑ": 39, "electron_masses_by_direction_mₑ": {"in the ab plane": "over 50", "along c": 27}, "electron_density_of_states_mass_mₑ": 24, "effective_density_of_conduction_states_at_300_K_per_cm3": 3e+21, "distance_to_the_next_conduction_band_of_its_spin_eV": 0.0, "hole_mass_mₑ": 3.5, "hole_masses_by_direction_mₑ": {"in the ab plane": 3.7, "along c": 3.3}, "hole_density_of_states_mass_mₑ": 3.4, "effective_density_of_valence_states_at_300_K_per_cm3": 1.5e+20, "distance_to_the_next_valence_band_of_its_spin_eV": 0.15}, "structure": {"cell": {"a": 3.972, "c": 12.82}, "sites": [["Ce", "2a", 0, 0, 0], ["Np", "2a", 0, 0, 0.3276], ["N", "4b", 0, 0.5, 0.4089], ["Te", "2a", 0, 0, 0.6598]], "relaxed_in": "r²SCAN", "starting_structure": "a calculated one from the Alexandria database"}, "ground_state": {"method": "r²SCAN", "program": "dft", "energy_above_hull_meV_per_atom": 8, "magnetic_order": "antiferromagnetic", "kind_of_order_is_decided_in_this_method": false}, "notes_on_the_results": {"notes": ["Electrons: 51 mₑ in the ab plane and 26.7 along c, with a harmonic mean of 39.0. Their density-of-states mass, with all bands and valleys, is 24.5 mₑ. At the edge's own wavevector, the next band of its spin lies 0.08 eV higher. Among the states within 0.1 eV of the edge, that vertical distance falls to zero.", "HSE06 puts a band edge in another valley, so the masses may differ from these.", "The gap of these bands, 0.56 eV, is well under HSE06's, 1.27, so their edges may be other states than the real ones, or have other shapes.", "The conduction band may be cerium's 4f, which r²SCAN misplaces.", "The magnetic cell is twice as large as the crystal's primitive cell. That folds the bands, so the next band can be the same one, brought from another wavevector.", "The remaining notes are on the crystal's structure and ground state.", "The magnetic order is undecided, since the states that were compared may fill their orbitals differently.", "A distortion to a lower symmetry strains the crystal by up to 1.9% and shifts atoms by up to 0.09 Å, which is averaged out in the structure that is given."], "on_the_method": {"known_error": "We have no test on magnets or on bands as narrow as its electrons' and holes', whose masses depend strongly on the functional, and whose real carriers often hop as small polarons."}}, "run_times": {"this_property": ["r²SCAN single point with band energies, 5 runs (10 atoms, 240 k-points, spin-polarised): from 4.4 min to 9.8 min (both of those: bands at 320 k-points) on 16 vCPUs, summing to 37 min.", "BoltzTraP2, band interpolation and Boltzmann transport (10 atoms, 32 bands, 657 irreducible k-points): 25 s on 4 vCPUs (Intel Xeon).", "Together these used 9.8 vCPU-hours."]}}